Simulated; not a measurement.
{"series": "Planar faults in RuAl (CsCl type)", "what_changes": "the fault", "about": "These values are gathered from the members' own records, and the series may have further members that aren't given here. A pair of members is compared in the methods that have both. The methods disagree on it if two put it in opposite orders, each by more than any stated margin, and it's otherwise too close to tell if one is within that margin. Signs are counted likewise. A percentage is null where the mean size is within the margin. Agreement between methods doesn't show that they're right.", "quantities": [{"quantity": "the specific resistance at 300 K, in fΩ m²", "methods_and_checks": ["Plane-wave DFT, of a sharp fault that r²SCAN relaxed. A resistance is from the Landauer transmission, and leaves out the perfect crystals' ballistic one. We found no usable measurement of the resistance of a boundary or fault in such a compound. On elemental metals' clean boundaries this method missed its lab check, as in earlier studies, since real polycrystals resisted up to several times as much. These energies haven't been compared with measurements."], "members": [{"member": "Al-rich antiphase boundary on (1 0 0), with the vector 1/2[1 -1 1]", "r²SCAN": 1.9, "PBEsol": 1.94, "LAK": 1.88}, {"member": "Al-rich antiphase boundary on (1 1 1), with the vector 1/2[1 -1 1]", "r²SCAN": 1.35, "PBEsol": 1.25, "LAK": 1.48}, {"member": "Ru-rich antiphase boundary on (1 0 0), with the vector 1/2[1 -1 1]", "r²SCAN": 3.71, "PBEsol": 3.54, "LAK": 3.93}, {"member": "Ru-rich antiphase boundary on (1 1 1), with the vector 1/2[1 -1 1]", "r²SCAN": 3.4, "PBEsol": 3.19, "LAK": 3.67}, {"member": "Ru-rich antiphase boundary on (2 1 0), with the vector 1/2[1 -1 1]", "r²SCAN": 1.91, "PBEsol": 1.78, "LAK": 2.04}, {"member": "a fault with a vector of about [0.45 -0.41 0.5], which began as the Al-rich antiphase boundary on (2 1 0), with the vector 1/2[1 -1 1]", "note": "Its two sides slid by a further 0.3 Å, so its vector is now about [0.45 -0.41 0.5] in the conventional cell's three vectors, and its values aren't those of the ideal antiphase boundary.", "r²SCAN": 1.98, "PBEsol": 1.92, "LAK": 2.08}, {"member": "a fault with a vector of about [0.59 -0.59 0.59], which began as the antiphase boundary on (1 2 1), with the vector 1/2[1 -1 1]", "note": "Its two sides slid by a further 0.5 Å, so its vector is now about [0.59 -0.59 0.59] in the conventional cell's three vectors, and its values aren't those of the ideal antiphase boundary.", "r²SCAN": 1.19, "PBEsol": 1.11, "LAK": 1.27}, {"member": "a fault with a vector of about [0.61 -0.59 0.55], which began as the antiphase boundary on (2 3 1), with the vector 1/2[1 -1 1]", "note": "Its two sides slid by a further 0.5 Å, so its vector is now about [0.61 -0.59 0.55] in the conventional cell's three vectors, and its values aren't those of the ideal antiphase boundary.", "r²SCAN": 1.45, "PBEsol": 1.39, "LAK": 1.53}, {"member": "a fault with a vector of about [0.63 -0.63 0.5], which began as the antiphase boundary on (1 1 0), with the vector 1/2[1 -1 1]", "note": "Its two sides slid by a further 0.6 Å, so its vector is now about [0.63 -0.63 0.5] in the conventional cell's three vectors, and its values aren't those of the ideal antiphase boundary.", "r²SCAN": 1.69, "PBEsol": 1.57, "LAK": 1.82}, {"member": "antiphase boundary on (3 1 0), with the vector 1/2[1 -1 1]", "r²SCAN": 2.24, "PBEsol": 2.14, "LAK": 2.37}], "agreement": {"margin": 0.1, "all methods": {"on_each_member's_sign": {"agree": 10, "disagree": 0}, "on_each_pair's_order": {"agree": 40, "disagree": 1, "too_close_to_tell": 4}}, "PBEsol against r²SCAN": {"on_each_member's_sign": {"agree": 10, "disagree": 0}, "on_each_pair's_order": {"agree": 41, "disagree": 0, "too_close_to_tell": 4}, "mean_difference": -0.099, "mean_absolute_difference_as_percent_of_the_mean_size": 5.1, "mean_absolute_difference_in_changes_between_members_as_percent_of_their_mean_size": 8.3}, "LAK against r²SCAN": {"on_each_member's_sign": {"agree": 10, "disagree": 0}, "on_each_pair's_order": {"agree": 40, "disagree": 0, "too_close_to_tell": 5}, "mean_difference": 0.125, "mean_absolute_difference_as_percent_of_the_mean_size": 6.2, "mean_absolute_difference_in_changes_between_members_as_percent_of_their_mean_size": 9.4}}}, {"quantity": "the energy, in J/m²", "methods_and_checks": ["Plane-wave DFT, of a sharp fault that r²SCAN relaxed. A resistance is from the Landauer transmission, and leaves out the perfect crystals' ballistic one. We found no usable measurement of the resistance of a boundary or fault in such a compound. On elemental metals' clean boundaries this method missed its lab check, as in earlier studies, since real polycrystals resisted up to several times as much. These energies haven't been compared with measurements."], "members": [{"member": "a fault with a vector of about [0.59 -0.59 0.59], which began as the antiphase boundary on (1 2 1), with the vector 1/2[1 -1 1]", "note": "Its two sides slid by a further 0.5 Å, so its vector is now about [0.59 -0.59 0.59] in the conventional cell's three vectors, and its values aren't those of the ideal antiphase boundary.", "r²SCAN": 0.943, "PBEsol": 0.927, "RPBE": 0.865}, {"member": "a fault with a vector of about [0.61 -0.59 0.55], which began as the antiphase boundary on (2 3 1), with the vector 1/2[1 -1 1]", "note": "Its two sides slid by a further 0.5 Å, so its vector is now about [0.61 -0.59 0.55] in the conventional cell's three vectors, and its values aren't those of the ideal antiphase boundary.", "r²SCAN": 0.856, "PBEsol": 0.843, "RPBE": 0.789}, {"member": "a fault with a vector of about [0.63 -0.63 0.5], which began as the antiphase boundary on (1 1 0), with the vector 1/2[1 -1 1]", "note": "Its two sides slid by a further 0.6 Å, so its vector is now about [0.63 -0.63 0.5] in the conventional cell's three vectors, and its values aren't those of the ideal antiphase boundary.", "r²SCAN": 0.612, "PBEsol": 0.595, "RPBE": 0.559}, {"member": "antiphase boundary on (3 1 0), with the vector 1/2[1 -1 1]", "r²SCAN": 0.697, "PBEsol": 0.69, "RPBE": 0.668}], "agreement": {"margin": 0.02, "all methods": {"on_each_member's_sign": {"agree": 4, "disagree": 0}, "on_each_pair's_order": {"agree": 6, "disagree": 0}}, "PBEsol against r²SCAN": {"on_each_member's_sign": {"agree": 4, "disagree": 0}, "on_each_pair's_order": {"agree": 6, "disagree": 0}, "mean_difference": -0.0132, "mean_absolute_difference_as_percent_of_the_mean_size": 1.7, "mean_absolute_difference_in_changes_between_members_as_percent_of_their_mean_size": 2.9}, "RPBE against r²SCAN": {"on_each_member's_sign": {"agree": 4, "disagree": 0}, "on_each_pair's_order": {"agree": 6, "disagree": 0}, "mean_difference": -0.0567, "mean_absolute_difference_as_percent_of_the_mean_size": 7.3, "mean_absolute_difference_in_changes_between_members_as_percent_of_their_mean_size": 14.0}}}]}